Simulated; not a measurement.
{"formula": "Ba8Rh3Au", "space_group": "R-3m", "property": "electric field gradients and quadrupole couplings", "method": {"name": "r²SCAN+rVV10", "program": "dft", "known_error": "In our tests on 74 crystals, 83 quadrupole couplings of various elements lay typically 10% from the measured ones, and within 25% four times in five, though small ones can be far off."}, "notes": ["The gradients are for atoms at rest. Vzz is the tensor's principal value of largest size. A coupling is the size of eQVzz/h, for the isotope's tabulated quadrupole moment Q (Stone, IAEA, INDC(NDS)-0833, 2021). A site's number counts its element's sites in the structure's order. The gradients are calculated with harder PAW data than usual, which can change the gradients at elements other than Au by about a tenth.", "Spin–orbit coupling is left out, which can move the gradients at and beside Au. In our tests it moved some heavy elements' by next to nothing, and Bi's in Bi₂Se₃ by over half."], "caution": "Some of these results are doubtful; see the notes after them.", "structure": {"cell": {"a": 9.104, "c": 21.238}, "sites": [["Ba", "6c", 0, 0, 0.2442], ["Ba", "18h", 0.1571, 0.8429, 0.0903], ["Rh", "9d", 0.5, 0, 0.5], ["Au", "3b", 0, 0, 0.5]], "relaxed_in": "r²SCAN+rVV10", "starting_structure": "a calculated one from the Alexandria database"}, "values": {"sites": {"Ba1": {"Vzz_1e21_V_per_m2": 3.97, "asymmetry": 0.0, "isotope": "137Ba", "quadrupole_coupling_size_MHz": 22.7, "highest_NQR_line_MHz": 11.3}, "Ba2": {"Vzz_1e21_V_per_m2": 3.12, "asymmetry": 0.17, "isotope": "137Ba", "quadrupole_coupling_size_MHz": 17.8, "highest_NQR_line_MHz": 8.95}, "Rh": {"Vzz_1e21_V_per_m2": -3.4, "asymmetry": 0.53}}}, "ground_state": {"method": "r²SCAN+rVV10", "program": "dft", "energy_above_hull_meV_per_atom": 23, "magnetic_order": "none"}, "notes_on_the_results": {"notes": ["By Löwdin's projections, Au's d orbitals hold 9.70 electrons, and dxy + dx²−y² − (dxz + dyz)/2 − dz² is −0.01, with z along the axis of Vzz. These counts move charge from anions to cations, so they compare only between sites with like neighbours, and to about 0.03 electron. A positive imbalance makes Vzz more positive, but uneven p orbitals, which aren't counted, often outweigh it.", "At Ba1, Ba2 and Rh, a coarser mesh of k-points may change the gradient by up to a quarter, or by 0.04 × 10²¹ V/m² where it is small.", "The remaining notes are on the crystal's structure and ground state.", "No moments are counted, by the atomic spheres and the net moment, but the run that gives the ground state's energy is spin-polarised, which the real crystal may not be. Its spin density's absolute value adds up to 0.08 μB per atom. Other results here may be for a state without spin."]}, "run_times": {"this_property": ["r²SCAN+rVV10 single point with electric field gradients, 2 runs (12 atoms, 800 eV cutoff): 53 s (6×6×6 k-mesh) and 62 s (432 k-points) on 16 vCPUs.", "r²SCAN+rVV10 single point (12 atoms, 6×6×6 k-mesh, spin-polarised): 2.2 min on 16 vCPUs (AMD EPYC).", "Together these used 65 vCPU-minutes."]}}